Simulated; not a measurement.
{"formula": "LiMnFeF6", "space_group": "P321", "property": "band gap and magnetic moments under pressure", "method": {"name": "r²SCAN+U (U = 1.7 eV on Mn and 2.5 eV on Fe), from cells of slightly less and more volume with the shape and atoms relaxed, at 0 K", "program": "dft", "known_error": "In our tests of r²SCAN on nine mostly stiff crystals without moments, the gap's dE/d ln V was on average 1.0 eV from the measured one and its dE/dP 7 meV per GPa, though a soft crystal's error per GPa can be many times that, and those tests say nothing of a magnet's slopes."}, "notes": ["The remaining notes are on the crystal's structure and ground state.", "In our tests on five chlorides and bromides, the gap in r²SCAN with a U was up to 1.5 eV too narrow. We have tested no fluoride, whose gap may be several eV too narrow.", "r²SCAN+U can choose the wrong magnetic order, or give one to a crystal that really has none."], "values": {"gap_slope_with_pressure_meV_per_GPa": -43.8, "gap_slope_with_log_volume_eV": 3.66, "least_direct_gap_slope_with_log_volume_eV": 3.69, "log_moment_slope_with_log_volume": 0.09, "hydrostatic_bulk_modulus_GPa": 83.5}, "structure": {"cell": {"a": 8.654, "c": 4.657}, "sites": [["Li", "1a", 0, 0, 0], ["Li", "2d", "1/3", "2/3", 0.4955], ["Mn", "3e", 0.6453, 0, 0], ["Fe", "3f", 0.3119, 0, 0.5], ["F", "6g", 0.1101, 0.221, 0.2409], ["F", "6g", 0.1092, 0.5331, 0.2703], ["F", "6g", 0.2176, 0.4389, 0.7246]], "relaxed_in": "r²SCAN+U (U = 1.7 eV on Mn and 2.5 eV on Fe)", "starting_structure": "a calculated one from the Materials Project"}, "ground_state": {"method": "r²SCAN+U", "program": "dft", "energy_above_hull_meV_per_atom": 0, "band_gap_eV": 1.98, "magnetic_order": "ferrimagnetic"}, "notes_on_the_results": {"notes": ["With 2% less and more volume (steps of 0.02 in ln V), and the shape and atoms relaxed, in the same magnetic order, the pressure changes by +1.74 and −1.60 GPa, which is a bulk modulus of 83.5 GPa. Each 1% of volume changes a by 0.36% and c by 0.28%.", "The r²SCAN+U gap changes by −72 meV when squeezed and by +74 meV when stretched, so dE/d ln V is 3.66 eV and dE/dP is −43.8 meV per GPa.", "The least direct gap changes by −73 meV when squeezed and by +75 meV when stretched, so its dE/d ln V is 3.69 eV and its dE/dP is −44.2 meV per GPa.", "The integral of the spin density's size, which is 1.07 μB per atom, changes by −0.18% when squeezed and by +0.18% when stretched, so d ln m/d ln V is 0.09."]}, "run_times": {"this_property": ["r²SCAN+U relaxation in a fixed cell, 5 runs (27 atoms, 180 k-points, spin-polarised): from 34 s (1 step) to 66 s (4 steps) on 16 vCPUs (AMD EPYC), summing to 3.9 min.", "r²SCAN+U single point with band energies, 3 runs (27 atoms, 180 k-points, spin-polarised): from 28 s (bands at 19 k-points) to 33 s (bands at 29 k-points) on 16 vCPUs (AMD EPYC), summing to 92 s.", "Together these used 87 vCPU-minutes."]}}